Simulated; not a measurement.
{"formula": "BaZr4(PO4)6", "space_group": "R-3", "property": "core-level binding energy in X-ray photoemission", "of": {"line": "P 2p3/2"}, "method": {"name": "HSE06 without the valence electrons' spin–orbit coupling, with a core electron taken out of one atom in a supercell of 35 atoms, and the valence electrons relaxed (ΔSCF)", "program": "dft", "known_error": "In our tests without moments, this calculation in HSE06 missed 25 measured lines of B to Ti by 0.45 eV on average, mostly on the low side."}, "notes": ["The hole leaves the supercell charged. The DFT code adds 0.89 eV for its periodic images, with the electrons' permittivity of 2.9 to 3.0 that it gives in r²SCAN.", "Counted from the valence band's top, an energy tells as much of that top as of the atom's charge, and a spectrum that is counted from the Fermi level would lie higher.", "The energies are the calculation's own, with no measured line to set their scale. In the supercell, the DFT code's search for a lower state of the electrons was off. Satellites, vibrations and surfaces are left out.", "The remaining notes are on the crystal's structure and ground state.", "The gap in r²SCAN is typically 20 to 30% too narrow, by our tests."], "structure": {"cell": {"a": 8.673, "c": 24.121}, "sites": [["Ba", "3a", 0, 0, 0], ["Zr", "6c", 0, 0, 0.1509], ["Zr", "6c", 0, 0, 0.3522], ["P", "18f", 0.0049, 0.2885, 0.7483], ["O", "18f", -0.0201, 0.1818, 0.8013], ["O", "18f", -0.0047, 0.8129, 0.9073], ["O", "18f", 0.0733, 0.223, 0.7002], ["O", "18f", 0.0573, 0.2194, 0.3989]], "relaxed_in": "r²SCAN", "starting_structure": "a measured one from the Crystallography Open Database"}, "values": {"binding_energy_from_the_valence_band_top_eV": 129.85, "counted_from": "the valence band's top"}, "ground_state": {"method": "r²SCAN", "program": "dft", "energy_above_hull_meV_per_atom": 0, "magnetic_order": "none"}, "notes_on_the_results": {"notes": ["The same calculation in plain r²SCAN gives 132.54 eV. Part of that difference is the core's own, and alike in all of the element's crystals."]}, "run_times": {"this_property": ["HSE06 single point (35 atoms, 2×2×2 k-mesh): 16 s on 16 vCPUs (AMD EPYC).", "r²SCAN DFPT permittivity and Born charges with their ground state (35 atoms, 25 k-points, further k-points of its own for the field's response): 24 s on 16 vCPUs (AMD EPYC).", "pydefect, image-charge correction: 3 s on 4 vCPUs (AMD EPYC).", "HSE06 ΔSCF core-level binding energy from a ground state and a spin-polarised core-hole run (35 atoms, 2×2×2 k-mesh): 7.8 min on 16 vCPUs (AMD EPYC).", "r²SCAN single point (35 atoms, 2×2×2 k-mesh): 11 s on 4 vCPUs (AMD EPYC).", "r²SCAN ΔSCF core-level binding energy from a ground state and a spin-polarised core-hole run (35 atoms, 2×2×2 k-mesh): 31 s on 16 vCPUs (AMD EPYC).", "Together these used 2.4 vCPU-hours."]}}